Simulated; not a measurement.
{"material": "HfO2 with Sr on 3.12% of the cation sites and compensating vacancies on 1.56% of the O sites, as a (001) film at +3% biaxial strain", "series": ["Fluorite oxides with 1 Sr on cation sites and 1 anion vacancy, in a cell of 32 formula units, as a (001) film at +3% strain: the host changes", "HfO2 with 1 Sr on cation sites and 1 anion vacancy, in a cell of 32 formula units, as a (001) film: the strain changes", "HfO2 with 1 X on cation sites and 1 anion vacancy, in a cell of 32 formula units, as a (001) film at +3% strain: the element X changes"], "method": "Plane-wave PAW DFT in our DFT code, with static nuclei, in a neutral periodic cell of 32 formula units, Hf31SrO63. Structures were searched with the learned potential PET-MAD, which also proposed the steps, and relaxed on r²SCAN+rVV10's forces at the k-point (¼, ¼, ¼). Values in r²SCAN, PBEsol and LDA are each relaxed again in that functional, on its own lattice, and HSE06's are single points on the r²SCAN+rVV10 structures. Energies, gaps and charges are taken on four k-points that include Γ, after a search for lower electronic states, which also tries spin in the main method, and in the others if the gap is narrow. A gap is between the last filled and the first empty level there, a defect's included. The smooth cutoff is centred at 570 eV, or 510 eV in HSE06. The film is a bulk cell with no surfaces, whose plane is held at this strain from the same composition's stress-free polar phase (positive is tensile). It can stretch and shear out of that plane. The polar phase's long axis is a, its polar and spacer layers alternate along b, and its polar axis is c. Space groups are those of the pure oxides. The starting state was tested for a plateau by relaxing its atoms further, towards 0.001 eV/Å, and then its cell if they moved, and any fall of over 0.5 meV per formula unit was kept. The reversed states and any minimum on a route weren't tested so. The cations are in one fixed quasi-random arrangement. Coordinations are Hoppe's effective ones, with their weighted bond lengths. The dopants' and vacancies' sites aren't searched again in the reversed state, so it can differ in energy. Uniform reversal is a climbing elastic band on which the rows of anions along c are held in step, as is the ions' net shift along a and b. The atoms are otherwise free. A barrier is its top over the starting state. That top wasn't tested for a second unstable direction, so a lower way may lie beside it. The polarisation is half the charge that a reversal moves along c, by Berry phases. Those phases, and the images' and the reversed state's energies, are at (¼, ¼, ¼). The steepest slope is the field along c at which the band's own path would run downhill throughout. Nothing is relaxed in a field, so it only estimates the intrinsic coercive field. Real films switch by nuclei and moving walls, at lower fields.", "known_errors": ["The checks against measurements give mean differences, for r²SCAN+rVV10 unless another method is named. Our marks were set beforehand. A value's is in brackets, and changes between compositions or stresses have to be within 50% of their size, with 80% going the right way.", "The polarisation by the tetragonal route, against spontaneous ones inferred from Y-doped HfO2 films: 12% off on 3 values (mark 20%). This met our marks.", "That polarisation, against √3 times the remanent one of (111) HfO2 films with Ce, Y or Zr: 2.1 times as large on 5 values (mark 20%); the changes are 46% off; 2 of 2 go the right way. This missed our marks. A remanent value counts only the part of a film that is polar and switches.", "The steepest slope of a uniform reversal's energy against its polarisation, on the route where it's least, against the coercive fields along c of (111) HfO2 films with Ce, Y or Zr: 7.7 times as large on 5 values (mark 50%). This missed our marks. Films switch by nuclei and moving walls.", "Barriers have no measured values. Other dopants weren't checked, nor the effects of vacancies or strain.", "VASP's r²SCAN+rVV10 differs by 4% on 22 barriers (of 74 meV per formula unit on average).", "In undoped crystals, on 24 barriers (of 106 meV per formula unit on average), the differences from the RPA are 5% for r²SCAN+rVV10, 7% for r²SCAN, 5% for PBEsol, 9% for LDA and 12% for HSE06.", "The free path is searched twice, the second time harder, and the lower sound one is kept. ", "Our DFT code warns that the Berry phases' mesh is coarse, but 2×2×4 k-points changed 15 polarisations by 0.3% at most.", "Another quasi-random arrangement of the dopants changed 48 uniform barriers by 11% on average, and 37 meV per formula unit at most."], "doubts": ["Some of these results are doubtful; see the notes after them."], "starting_state": {"r²SCAN+rVV10": {"a_b_c_A": [5.401, 5.173, 4.99], "angles_deg": [90.1, 89.6, 90.0], "volume_per_cation_site_A3": 34.85, "by_element": {"Sr": {"coordination": 6.4, "bond_A": 2.471, "bader_charge_e": 1.6}, "Hf": {"coordination": 6.3, "bond_A": 2.137, "bader_charge_e": 2.73}, "O": {"coordination": 3.2, "bond_A": 2.141, "bader_charge_e": -1.37}}, "mean_anion_shifts_from_fluorite_A": {"tetragonal_along_a": 0.391, "polar_along_c": 0.234, "antipolar_along_c": 0.263}, "mean_stress_in_the_plane_GPa": 10.9}, "gap_eV": {"r²SCAN+rVV10": 3.96, "HSE06": 5.1}}, "uniform_reversal": {"by the tetragonal structure": {"motion": "The threefold oxygens go back through their fluorite sites, and the same layers end polar.", "no_band_to_a_reversed_state": "In r²SCAN+rVV10 the reversed state relaxed to a structure nearer to the monoclinic phase. It ended 0.12 Å rms from the pure monoclinic phase, with 0 atoms over 0.7 Å from its sites, and 7% of the way to the polar phase."}, "with the layers changing roles": {"motion": "The spacer layers turn polar as the polar ones turn into spacers. Halfway is the Pbcn structure, or the tetragonal one where the antipolar shift vanishes.", "barrier_meV_per_formula_unit": {"r²SCAN+rVV10": 9.8}, "HSE06_along_the_band": {"about": "The r²SCAN+rVV10 top is image 11, where the start is 0. HSE06 was run on each inner image whose r²SCAN+rVV10 energy over the start is positive and exceeds 80% of HSE06's at that top, and its highest counts as its top. Its own path wasn't relaxed.", "energy_by_image_meV_per_formula_unit": {"11": 5.7, "the band's end": 8.0}}, "polarisation_uC_per_cm2": {"r²SCAN+rVV10": 37.0, "LDA": 42.4}, "steepest_slope_as_a_field_there_and_back_MV_per_cm": {"r²SCAN+rVV10": [25.4, 21.1]}, "reversed_state's_energy_meV_per_formula_unit": {"r²SCAN+rVV10": 9.2, "LDA": 11.5}, "no_field": "In LDA the band takes another way, or is too irregular for one.", "antipolar_shift_near_halfway_A": {"r²SCAN+rVV10": 0.28, "LDA": 0.28}, "r²SCAN+rVV10": {"note": "A structure on the way lies below both polar states, so they're only metastable against it.", "anions'_mean_travel_against_the_cations_A": 0.45, "effective_charge_of_an_anion_over_that_travel_e": -1.81, "images": {"charge_switched_uC_per_cm2": [0.0, 6.8, 13.8, 21.0, 27.8, 33.3, 36.5, 42.3, 47.4, 54.4, 63.0, 70.4, 73.9], "energy_meV_per_formula_unit": [0.0, 3.4, -3.1, -20.2, -40.3, -58.7, -73.6, -66.5, -39.3, -11.2, 3.2, 9.7, 9.2], "largest_force_left_eV_per_A": 0.04}}, "top": {"r²SCAN+rVV10": {"a_b_c_A": [5.401, 5.173, 5.01], "angles_deg": [90.4, 88.3, 90.0], "volume_per_cation_site_A3": 34.97, "by_element": {"Sr": {"coordination": 6.0, "bond_A": 2.429, "bader_charge_e": 1.6}, "Hf": {"coordination": 6.2, "bond_A": 2.126, "bader_charge_e": 2.73}, "O": {"coordination": 3.2, "bond_A": 2.131, "bader_charge_e": -1.37}}, "mean_anion_shifts_from_fluorite_A": {"tetragonal_along_a": 0.405, "polar_along_c": -0.195, "antipolar_along_c": 0.279}, "mean_stress_in_the_plane_GPa": 8.9}, "gap_eV": {"r²SCAN+rVV10": 4.13, "HSE06": 5.28}}}, "across the cation planes": {"motion": "The threefold oxygens go on through a plane of cations, by the Pbcm structure. That moves charge the opposite way to the other two routes.", "barrier_meV_per_formula_unit": {"r²SCAN+rVV10": 169.2, "PBEsol": 169.4, "LDA": 152.4, "HSE06": 208.1}, "polarisation_uC_per_cm2": {"r²SCAN+rVV10": 72.4, "PBEsol": 72.5, "LDA": 68.9}, "steepest_slope_as_a_field_there_and_back_MV_per_cm": {"r²SCAN+rVV10": [16.9, 16.8], "PBEsol": [16.9, 16.8], "LDA": [16.5, 16.5]}, "reversed_state's_energy_meV_per_formula_unit": {"r²SCAN+rVV10": 0.0, "PBEsol": 0.0, "LDA": -0.1}, "r²SCAN+rVV10": {"anions'_mean_travel_against_the_cations_A": 0.759, "effective_charge_of_an_anion_over_that_travel_e": -2.11, "images": {"charge_switched_uC_per_cm2": [0.0, 8.7, 19.9, 34.8, 53.1, 72.4, 91.9, 110.1, 124.9, 136.1, 144.9], "energy_meV_per_formula_unit": [0.0, 9.2, 43.1, 97.0, 147.8, 168.9, 147.4, 96.7, 43.6, 9.4, 0.0], "largest_force_left_eV_per_A": 0.04}}, "top": {"r²SCAN+rVV10": {"a_b_c_A": [5.401, 5.173, 4.803], "volume_per_cation_site_A3": 33.54, "by_element": {"Sr": {"coordination": 6.7, "bond_A": 2.5, "bader_charge_e": 1.59}, "Hf": {"coordination": 6.4, "bond_A": 2.153, "bader_charge_e": 2.72}, "O": {"coordination": 3.2, "bond_A": 2.147, "bader_charge_e": -1.36}}, "mean_anion_shifts_from_fluorite_A": {"tetragonal_along_a": 0.356, "polar_along_c": 0.59, "antipolar_along_c": 0.59}, "mean_stress_in_the_plane_GPa": 13.2}, "gap_eV": {"r²SCAN+rVV10": 3.36, "HSE06": 4.49}}}}, "easiest_uniform_route": {"r²SCAN+rVV10": "with the layers changing roles"}, "lowest_free_path_found": {"no_result": "The potential's path had no summit for DFT to refine."}, "changes": {"from": "HfO2 with Sr on 3.12% of the cation sites and compensating vacancies on 1.56% of the O sites, as a (001) film at 0% biaxial strain", "the barrier to uniform reversal with the layers changing roles, in meV per formula unit": {"r²SCAN+rVV10": -67.1, "note": "The other case's record lists a doubt on this."}, "the barrier to uniform reversal across the cation planes, in meV per formula unit": {"r²SCAN+rVV10": 6.1, "PBEsol": 5.8, "LDA": -7.7, "HSE06": 17.9, "methods_agree_on_the_sign": "no among these, but the polar phase isn't kept in r²SCAN"}, "the polarisation that reverses across the cation planes, in μC/cm²": {"r²SCAN+rVV10": 6.6, "PBEsol": 6.8, "LDA": 3.5, "methods_agree_on_the_sign": "yes among these, but the polar phase isn't kept in r²SCAN"}}, "r²SCAN+rVV10_structure_at_the_top_with_the_layers_changing_roles": {"cell_A": [[10.801, 0.0, 0.0], [0.0, 10.346, 0.0], [0.299, -0.07, 10.014]], "fractional_positions": {"Sr": "0.0028 0.9904 0.0177", "Hf": "0.0180 0.0009 0.5331; 0.9809 0.2499 0.2725; 0.9813 0.2647 0.7807; 0.0114 0.4927 0.0389; 0.0221 0.4870 0.5230; 0.9851 0.7632 0.2828; 0.0078 0.7286 0.7486; 0.2302 0.9937 0.2738; 0.2293 0.0065 0.7685; 0.2636 0.2559 0.0335; 0.2742 0.2617 0.5230; 0.2340 0.5064 0.2667; 0.2323 0.4889 0.7868; 0.2679 0.7635 0.0278; 0.2633 0.7660 0.5307; 0.5260 0.9908 0.0289; 0.5130 0.9903 0.5357; 0.4843 0.2430 0.2699; 0.4824 0.2582 0.7798; 0.5110 0.4897 0.0355; 0.5180 0.4883 0.5298; 0.4789 0.7556 0.2807; 0.4807 0.7408 0.7682; 0.7296 0.9960 0.2845; 0.7332 0.0134 0.7690; 0.7621 0.2673 0.0388; 0.7691 0.2645 0.5310; 0.7322 0.5063 0.2832; 0.7361 0.5018 0.7862; 0.7612 0.7488 0.0412; 0.7646 0.7646 0.5407", "O": "0.1797 0.1047 0.1148; 0.0635 0.0959 0.3552; 0.1863 0.0955 0.5874; 0.0707 0.1022 0.8219; 0.1062 0.3668 0.1650; 0.1636 0.3827 0.4132; 0.1109 0.3630 0.6573; 0.1376 0.3561 0.9118; 0.1777 0.5943 0.0972; 0.0658 0.5998 0.3548; 0.1612 0.6166 0.6293; 0.0677 0.5854 0.8628; 0.1219 0.8449 0.1604; 0.1392 0.8655 0.4071; 0.1125 0.8668 0.6497; 0.1609 0.8596 0.8925; 0.4305 0.1539 0.0969; 0.3178 0.1554 0.3498; 0.4291 0.1554 0.6101; 0.3182 0.1559 0.8577; 0.3583 0.3872 0.1585; 0.4134 0.3734 0.4098; 0.3594 0.3947 0.6556; 0.3897 0.3917 0.9065; 0.4206 0.6481 0.1166; 0.3124 0.6579 0.3605; 0.4210 0.6516 0.5991; 0.3209 0.6480 0.8555; 0.3620 0.8949 0.1556; 0.3909 0.8884 0.4101; 0.3612 0.8900 0.6598; 0.4235 0.8675 0.9137; 0.6746 0.1032 0.1180; 0.5627 0.0903 0.3588; 0.6764 0.0993 0.5969; 0.5679 0.0990 0.8531; 0.6069 0.3630 0.1611; 0.6587 0.3770 0.4148; 0.6107 0.3628 0.6607; 0.6398 0.3688 0.9093; 0.6707 0.5953 0.1113; 0.5638 0.5989 0.3597; 0.6731 0.6055 0.6187; 0.5751 0.6054 0.8697; 0.6053 0.8561 0.1597; 0.6419 0.8636 0.4163; 0.6109 0.8652 0.6691; 0.6954 0.8968 0.9270; 0.9176 0.1789 0.1067; 0.8142 0.1555 0.3582; 0.9238 0.1585 0.6093; 0.8201 0.1589 0.8633; 0.8549 0.4048 0.1627; 0.9061 0.3794 0.4122; 0.8594 0.3968 0.6602; 0.8858 0.3973 0.9117; 0.9266 0.6583 0.1101; 0.8140 0.6610 0.3636; 0.9244 0.6497 0.5956; 0.8299 0.6683 0.8591; 0.8487 0.8802 0.1672; 0.8915 0.8913 0.4228; 0.8689 0.8862 0.6882"}}, "notes_on_the_results": {"doubts": ["In r²SCAN, the polar phase relaxed to a structure nearer to the monoclinic phase. It ended 0.10 Å rms from the pure monoclinic phase, with 0 atoms over 0.7 Å from its sites, and 11% of the way to the tetragonal phase.", "In PBEsol, the reversed state of the route with the layers changing roles relaxed to a structure nearer to the monoclinic phase. It ended 0.10 Å rms from the pure monoclinic phase, with 0 atoms over 0.7 Å from its sites, and 8% of the way to the tetragonal phase.", "In r²SCAN+rVV10 the band with the layers changing roles passes through a structure 74 meV per formula unit below both polar states. The barrier that is given counts from the start, and the climb out of that structure is larger.", "On the route with the layers changing roles none of HSE06's inner points lies above the end, so it's given no barrier.", "In LDA the band with the layers changing roles settled on another way than in r²SCAN+rVV10, so its top (14.7 meV per formula unit) isn't counted as this route's barrier."]}, "run_times": ["tighter r²SCAN+rVV10 relaxations of the phases in our DFT code, 5 runs (95 atoms): 68 to 177 s each on 8 vCPUs (AMD EPYC, Intel Xeon).", "one route's r²SCAN+rVV10 relaxations and elastic bands in our DFT code, with starts and steps from PET-MAD, 3 runs (95 atoms): 790 to 2,286 s each on 8 vCPUs (AMD EPYC, Intel Xeon).", "a search for paths with PET-MAD, and its r²SCAN+rVV10 saddles in our DFT code, 2 runs: 430 to 1,478 s each on 16 vCPUs (Intel Xeon).", "r²SCAN+rVV10 single points in our DFT code, with a search for lower electronic states and Bader charges (95 atoms): 2,630 s on 8 vCPUs (Intel Xeon).", "the phases, bands and saddle relaxed again in r²SCAN, in our DFT code, with steps from PET-MAD (95 atoms): 358 s on 8 vCPUs (AMD EPYC).", "tighter r²SCAN relaxations of the phases in our DFT code (95 atoms): 366 s on 8 vCPUs (Intel Xeon).", "r²SCAN single points in our DFT code, with a search for lower electronic states (95 atoms): 325 s on 8 vCPUs (AMD EPYC).", "the phases, bands and saddle relaxed again in PBEsol, in our DFT code, with steps from PET-MAD (95 atoms): 1,207 s on 8 vCPUs (Intel Xeon).", "tighter PBEsol relaxations of the phases in our DFT code (95 atoms): 212 s on 8 vCPUs (AMD EPYC).", "PBEsol single points in our DFT code, with a search for lower electronic states (95 atoms): 464 s on 8 vCPUs (Intel Xeon).", "the phases, bands and saddle relaxed again in LDA, in our DFT code, with steps from PET-MAD (95 atoms): 3,093 s on 8 vCPUs (Intel Xeon).", "tighter LDA relaxations of the phases in our DFT code (95 atoms): 178 s on 8 vCPUs (Intel Xeon).", "LDA single points in our DFT code, with a search for lower electronic states (95 atoms): 190 s on 8 vCPUs (AMD EPYC).", "HSE06 single points in our DFT code, with a search for lower electronic states (95 atoms): 2,382 s on 16 vCPUs (AMD EPYC).", "r²SCAN+rVV10 single points in our DFT code, with a search for lower electronic states and Berry phases (95 atoms): 1,531 s on 8 vCPUs (AMD EPYC).", "PBEsol single points in our DFT code, with a search for lower electronic states and Berry phases (95 atoms): 643 s on 8 vCPUs (Intel Xeon).", "LDA single points in our DFT code, with a search for lower electronic states and Berry phases (95 atoms): 1,050 s on 8 vCPUs (Intel Xeon).", "HSE06 single points in our DFT code, with a search for lower electronic states, 2 runs (95 atoms): 17 to 20 s each on one H100."]}